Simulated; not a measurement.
{"material": "amorphous Al₅₀Si₃₀Y₂₀ oxide", "nominal_atomic_percent": {"Al": 18.87, "O": 62.26, "Si": 11.32, "Y": 7.55}, "how_its_cells_were_made": "The learned potential PET-MAD-S 1.6 cooled 6 melts of about 98 atoms (starting temperature 3800 to 4400 K) at 84 to 96 K/ps, with its pressure corrected to DFT's, to 45% of their starting temperature, and then to 300 K in a few ps. VASP, in r²SCAN+rVV10 without spin, then relaxed each glass's atoms and volume at 0 K. Springs kept the hot anions from pairing. So fast a quench leaves more disorder than a real glass has, and the composition may really crystallise or unmix.", "cell": "Number 4 of 6. One cell's values scatter about the glass's.", "atoms_in_the_cell": {"Al": 18, "O": 61, "Si": 11, "Y": 8}, "structure": {"method": "A learned potential's quench, last relaxed in r²SCAN+rVV10 by our DFT code.", "cubic_cell_side_angstrom": 10.914, "positions_angstrom": {"Al": [[0.43, 2.05, 4.53], [8.15, 7.78, 7.74], [9.17, 2.02, 2.46], [3.44, 10.58, 10.55], [6.94, 9.26, 2.49], [10.43, 5.8, 7.91], [6.84, 0.65, 4.39], [9.21, 4.32, 5.5], [7.83, 9.05, 5.46], [9.11, 7.09, 3.56], [4.33, 9.81, 2.68], [3.37, 1.22, 4.51], [1.78, 10.68, 6.36], [1.61, 4.11, 8.69], [3.68, 7.15, 3.51], [3.93, 2.44, 9.8], [10.75, 8.28, 5.99], [5.78, 6.6, 1.8]], "O": [[0.36, 5.2, 9.33], [9.96, 2.99, 4.74], [6.21, 4.71, 9.22], [3.11, 10.57, 3.69], [6.44, 4.37, 1.11], [8.24, 1.07, 3.55], [8.96, 1.35, 0.88], [2.2, 9.49, 0.06], [4.67, 6.65, 7.41], [0.28, 3.1, 0.35], [0.09, 1.83, 2.72], [2.33, 1.74, 1.51], [3.15, 3.95, 9.53], [2.7, 1.09, 9.82], [1.47, 4.14, 2.34], [1.32, 10.76, 7.99], [6.97, 10.49, 5.81], [8.78, 6.29, 8.17], [4.82, 4.18, 5.51], [4.77, 10.15, 9.55], [7.93, 8.55, 3.78], [5.89, 1.83, 5.33], [6.66, 3.72, 3.64], [4.92, 2.24, 8.35], [7.38, 8.49, 9.15], [7.33, 6.13, 2.65], [10.46, 8.16, 4.28], [1.11, 2.49, 8.31], [9.98, 4.35, 7.07], [8.59, 10.61, 9.8], [0.98, 7.26, 0.67], [4.5, 7.79, 4.97], [8.86, 3.83, 2.2], [3.4, 0.53, 6.15], [2.47, 6.23, 4.39], [0.66, 0.39, 5.1], [3.63, 7.32, 10.86], [0.03, 0.72, 10.08], [0.37, 7.01, 7.03], [2.37, 4.94, 7.29], [2.83, 8.34, 2.37], [5.39, 8.3, 2.33], [1.51, 8.99, 5.84], [9.07, 5.83, 4.72], [9.62, 8.25, 10.55], [4.67, 2.35, 0.45], [4.43, 5.85, 2.63], [7.49, 9.2, 0.88], [6.89, 7.76, 6.38], [4.29, 2.07, 3.16], [6.25, 6.66, 0.08], [4.17, 10.91, 1.28], [4.8, 9.09, 7.27], [2.15, 2.51, 4.61], [7.47, 3.85, 6.15], [8.44, 4.98, 10.48], [5.93, 10.52, 3.26], [10.74, 9.45, 1.78], [9.16, 8.77, 6.63], [9.76, 6.92, 1.9], [8.83, 2.17, 9.23]], "Si": [[8.27, 9.17, 10.39], [9.35, 1.08, 10.28], [7.41, 4.5, 2.45], [3.94, 1.61, 1.64], [1.05, 2.72, 1.68], [10.48, 8.1, 1.02], [1.19, 1.07, 9.03], [6.85, 5.17, 10.64], [5.25, 7.83, 6.4], [6.22, 3.44, 5.17], [2.43, 8.04, 0.7]], "Y": [[0.98, 9.72, 3.52], [5.25, 0.33, 7.34], [8.24, 3.92, 8.38], [4.49, 4.39, 7.75], [10.43, 5.05, 0.54], [3.16, 4.27, 3.7], [2.46, 6.87, 6.41], [5.12, 8.04, 9.44]]}}, "density": {"method": "The volume that VASP's r²SCAN+rVV10 gave after the learned potential's quench.", "known_error": "It was 4% from the measured density (root mean square) in 45 oxide glasses and dense films.", "g_per_cm3": 3.17}, "thermal_conductivity": {"method": "Calculated by the harmonic theory of Allen and Feldman, in r²SCAN+rVV10 without spin, by our plane-wave PAW DFT code. That relaxed the cell's atoms again at its volume, to 0.003 eV/Å, and found its force constants by perturbation theory, at 500 eV and Γ. They were interpolated to 4×4×4 wavevectors, with the long-ranged forces of the Born charges. A mode's diffusivity sums its couplings to the others by the heat flux, and we gave that sum's delta function a Gaussian's standard deviation of 1.4 meV, which is four spacings of the lower half of the modes. The modes have Bose–Einstein statistics, and the structure is frozen at every temperature. Anharmonicity, the long free paths of sound waves, any electrons' heat and a film's interfaces are left out.", "known_error": "It usually reads low, and it failed its check on films. For about 55 bulk oxide glasses at room temperature, it gave a median 0.8 of the measured value, and 0.65 to 1.1 for eight in ten. About a quarter of those were measured as diffusivities, which we multiplied by our own heat capacities. For 19 oxide and nitride films the median was 0.8 too, but that range was 0.5 to 1.6, and it predicted the changes between one laboratory's films no better than assuming none. In–Zn and In–Ga–Zn oxides read 0.45 to 0.75, and no oxide of Hf or Zr could be checked. Other temperatures are nearly unchecked, and the cold values can be much lower still, as Si₃N₄'s was at 100 K.", "at_300_k_w_per_m_k": 0.846, "along_x_y_and_z_at_300_k_w_per_m_k": [0.792, 0.828, 0.918], "by_temperature_w_per_m_k": {"100 K": 0.418, "150 K": 0.581, "200 K": 0.697, "250 K": 0.783, "300 K": 0.846, "400 K": 0.931, "500 K": 0.981, "600 K": 1.01}}, "dielectric_response": {"method": "Perturbation theory in r²SCAN+rVV10 by our DFT code, on a shifted 2×2×2 mesh, with the ions' part from the harmonic modes at Γ. One soft mode can dominate that part in a cell.", "known_error": "These weren't themselves checked against measurements. In 356 oxide cells both constants were a median 2% above those of a method in VASP, whose static constant erred by about 25% against measured oxides. That one was 1.6 to 1.8 times too high for five of nine films with much La or Zr, and only 0.4 to 0.6 of the four highest measured constants, those of Nb₂O₅, SrTa₂O₆, LaLuO₃ and a bismuth borate.", "electronic_dielectric_constant": 2.72, "static_dielectric_constant": 7.66, "mean_born_charges_e": {"Al": 2.67, "O": -1.83, "Si": 3.19, "Y": 3.54}}, "run_times": ["r²SCAN+rVV10 relaxation, perturbation theory with a field and Allen–Feldman sums in our DFT code (98 atoms): 391 s on 16 vCPUs (AMD EPYC)."]}